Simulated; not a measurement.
{"formula": "FeNi3", "space_group": "Pm-3m", "property": "relaxed structure and ground state", "method": {"name": "r²SCANh", "program": "dft", "in_general": "The crystal is relaxed with density functional theory in a plane-wave PAW code, using r²SCANh, a hybrid of r²SCAN with a tenth of exact exchange, with spin. DFT starts from a learned potential's guess (PET-MAD or PET-OMat) where that lies near the starting structure, and from the starting structure too where the guess goes far. A few collinear magnetic orders are tried wherever a moment survives, and the relaxation keeps the starting symmetry unless such an order lowers it. All this is at 0 K, for perfectly ordered crystals, without zero-point energy, spin–orbit coupling, a Hubbard U or long-range dispersion forces. Here r²SCAN relaxes each crystal first and searches its magnetic orders. r²SCANh then relaxes it again on a coarser k-mesh, and its energy is corrected to the usual mesh by the change that r²SCAN shows between the two. That leaves an error of about 2 meV per atom in an insulator, and up to 20 in a metal. Where both functionals give a crystal no moments and a gap of over 0.15 eV, and r²SCAN shows that the coarser mesh displaces its structure, that is corrected in the same way.", "caveats": ["Elemental Ni's magnetic order and energy are in doubt, since its d orbitals have several states. In our tests in HSE06, a ferromagnet of lower symmetry lay 0.05 eV per atom below the cubic one that was compared.", "In a magnetic alloy or element, r²SCANh has several states of the d orbitals, and one of lower symmetry may lie below this one. In our tests in HSE06 one did in four of eight such metals, by 0.04 to 0.21 eV per atom. Opposed spins can themselves lower the symmetry and reach such a state, so the difference between the two orders may be off by as much."]}, "notes": ["In a magnetic alloy or element, r²SCANh has several states of the d orbitals, and one of lower symmetry may lie below this one. In our tests in HSE06 one did in four of eight such metals, by 0.04 to 0.21 eV per atom. Opposed spins can themselves lower the symmetry and reach such a state, so the difference between the two orders may be off by as much.", "r²SCANh began from r²SCAN's result, and ran on a coarser k-mesh. Its energy is corrected to the usual mesh by the change that r²SCAN shows between the two, which in a metal leaves it uncertain by 5 to 20 meV per atom.", "Elemental Ni's magnetic order and energy are in doubt, since its d orbitals have several states. In our tests in HSE06, a ferromagnet of lower symmetry lay 0.05 eV per atom below the cubic one that was compared."], "structure": {"cell": {"a": 3.527}, "sites": [["Fe", "1a", 0, 0, 0], ["Ni", "3c", 0, 0.5, 0.5]], "relaxed_in": "r²SCANh", "starting_structure": "a measured one from the Crystallography Open Database", "before_relaxation": {"space_group": "Pm-3m", "cell": {"a": 3.545}, "sites": [["Fe", "1a", 0, 0, 0], ["Ni", "3c", 0, 0.5, 0.5]]}}, "values": {"volume_Å3_per_atom": 10.97, "density_g_per_cm3": 8.78, "formation_energy_eV_per_atom": -0.186, "band_gap_eV": 0.0, "magnetic_order": "ferromagnetic", "net_spin_moment_μB_per_formula_unit": 5.92, "largest_atomic_spin_moment_μB": 3.45}, "measured": ["Measured at an unlisted temperature: a = 3.545 Å (Ahmed and Bevan, Mineralogical Magazine, 1981; COD 9013941). The relaxed volume is 1.5% smaller."], "notes_on_the_results": {"notes": ["Relaxed FeNi₃: space group Pm-3m, 4 atoms in the primitive cell, 10.97 Å³ per atom, 8.78 g/cm³", "Neighbours: Fe has 12 Ni at 2.49 Å [cuboctahedron]. Ni has 4 Fe at 2.49 Å and 8 Ni at 2.49 Å [cuboctahedron]. The shortest Fe–Fe distance is 3.53 Å.", "Formation energy: −0.186 eV per atom, from ferromagnetic bcc Fe (space group Im-3m) and ferromagnetic fcc Ni (space group Fm-3m).", "Magnetism: ferromagnetic, with a net moment of 5.92 μB per formula unit (μ₀M = 1.573 T). The moments within atomic spheres, whose radii are about 0.4 of each atom's shortest bond and so grow with it, are Fe 3.45, Ni 0.96 μB. r²SCAN searched the magnetic orders from seven collinear starts, and its best with opposed spins was then relaxed in r²SCANh too. In r²SCANh that lies 154 meV per Fe or Ni atom above parallel spins, give or take 20 on these k-meshes. In r²SCAN itself, the best order with opposed spins lies 111 meV per Fe or Ni atom above parallel spins.", "r²SCAN had relaxed the crystal to 10.85 Å³ per atom.", "Band gap (r²SCANh): none, so it is a metal."]}, "run_times": {"this_calculation": ["r²SCAN single point, 15 runs: from 4 s (4 atoms, 256 k-points, spin-polarised) to 96 s (8 atoms, 980 k-points, spin-polarised) on 4 vCPUs, summing to 6.7 min.", "r²SCAN relaxation (4 atoms, 864 k-points, spin-polarised, 4 steps): 40 s on 4 vCPUs (Intel Xeon).", "r²SCAN relaxation, 3 runs (spin-polarised): from 34 s to 50 s (both of those: 8 atoms, 432 k-points, 5 steps) on 16 vCPUs (Intel Xeon), summing to 2.0 min.", "r²SCANh single point, 2 runs (4 atoms, 864 k-points, spin-polarised): 82 s to 2.2 min each on 16 vCPUs (AMD EPYC).", "r²SCANh single point, 2 runs (8 atoms, 432 k-points, spin-polarised): 6.7 to 26 min each on 32 vCPUs.", "r²SCANh relaxation (4 atoms, 864 k-points, spin-polarised, 4 steps): 4.1 min on 16 vCPUs (AMD EPYC).", "r²SCANh relaxation (8 atoms, 432 k-points, spin-polarised, 5 steps): 7.3 min on 32 vCPUs (AMD EPYC).", "Together these used 24 vCPU-hours."]}}